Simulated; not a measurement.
{"formula": "BaPd3In2", "space_group": "Cmcm", "property": "plasma frequency and Fermi velocity", "method": {"name": "r²SCAN", "program": "The DFT code and BoltzTraP2 26.3.1", "known_error": "In our tests on 28 metals, its plasma frequencies missed the measured ones by 13% in the median and were mostly too high, most of all in the magnets Fe and FeSn, at 1.7 and 2.6 times the measured."}, "notes": ["BoltzTraP2 interpolated the bands from 870 irreducible k-points. The sums over the Fermi surface are at 300 K, without spin–orbit coupling. The plasma frequency is Drude's, unscreened. All electrons are taken to have one mean free path λ, which isn't calculated. Correlations that make electrons heavier are left out."], "caution": "The crystal's structure or ground state is in some doubt; see the notes after the results.", "structure": {"cell": {"a": 10.904, "b": 8.739, "c": 5.898}, "sites": [["Ba", "4c", 0, 0.1918, 0.25], ["Pd", "4c", 0, 0.5749, 0.25], ["Pd", "8g", 0.1974, 0.7706, 0.25], ["In", "8e", 0.294, 0, 0]], "relaxed_in": "r²SCAN", "starting_structure": "a calculated one from the Alexandria database"}, "values": {"plasma_frequency_eV": 3.42, "rms_fermi_velocity_1e5_m_per_s": 5.79, "resistivity_times_mean_free_path_1e-16_ohm_m2": 25.7, "lowest_plasma_frequency_eV": 2.68, "highest_plasma_frequency_eV": 3.91, "resistivity_times_mean_free_path_along_best_axis_1e-16_ohm_m2": 20.6, "resistivity_times_mean_free_path_along_worst_axis_1e-16_ohm_m2": 37.0}, "ground_state": {"method": "r²SCAN", "program": "dft", "energy_above_hull_meV_per_atom": 59, "magnetic_order": "none"}, "notes_on_the_results": {"notes": ["The plasma frequency is 3.91 eV along c, 3.55 along b and 2.68 along a, with a root mean square of 3.42. On their own k-mesh, these sums have 0.31 states per eV and atom at the Fermi level.", "The resistivity times λ is 20.6 × 10⁻¹⁶ Ω m² along c, 24.2 along b and 37.0 along a, with a harmonic mean of 25.7.", "The remaining notes are on the crystal's structure and ground state.", "The crystal lies 59 meV per atom above another structure of this formula, one from our own calculations in space group P6mm."]}, "run_times": {"this_property": ["r²SCAN single point with band energies, 7 runs (12 atoms, 180 k-points): from 14 s (bands at 58 k-points) to 44 s (bands at 320 k-points) on 16 vCPUs (Intel Xeon), summing to 3.4 min.", "BoltzTraP2, band interpolation and Boltzmann transport, 4 runs (12 atoms, 4 bands): from 4 s (58 irreducible k-points) to 8 s (870 irreducible k-points) on 4 vCPUs (Intel Xeon), summing to 21 s.", "Together these used 56 vCPU-minutes."]}}